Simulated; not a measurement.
{"formula": "Cu3MnSe2S2", "space_group": "Cmm2", "property": "magnetic ordering temperature, exchange couplings and magnons", "method": {"name": "r²SCAN fit to collinear orders' energies, with a classical Monte Carlo", "program": "The DFT code and UppASD 6.0.2", "known_error": "On insulators in our tests, it came within a quarter of the measured ordering temperature for 8 of 17, and was mostly too high."}, "notes": ["The couplings are from the energies of collinear orders, with the relaxed crystal held. 18 runs were made, in cells of up to 32 atoms. The k-meshes have 30 to 72 points. The order's distortion, which is averaged out of the structure, is left out of these runs too. It lowers the calculated order, so the model can understate that order's stability and its ordering temperature.", "The magnons are from linear spin-wave theory without anisotropy.", "The Curie–Weiss temperature is much rougher than an ordering temperature, and can have the wrong sign where couplings compete.", "A coupling's neighbours are the number of such pairs that an atom of its first site has, on average.", "With the same couplings, quantum spins S would have mean-field and Curie–Weiss temperatures (S + 1)/S times as large as these classical ones.", "For Cr, Mn, Fe and Ni, r²SCAN's couplings are about 1.2 to 2.2 times too strong (judging by Alaei et al., arXiv:2504.15764). Classical spins order too low, which partly hides that in the temperature.", "The remaining notes are on the crystal's structure and ground state.", "r²SCAN can choose the wrong magnetic order, or give one to a crystal that really has none."], "caution": "Some of these results are doubtful; see the notes after them.", "values": {"neel_temperature_K": 45, "mean_field_temperature_K": 78, "curie_weiss_temperature_K": 39, "model_keeps_the_order": true, "magnon_bandwidth_meV": 47, "fastest_magnon_speed_km_per_s": 7.3, "slowest_magnon_speed_km_per_s": 3.9, "mean_spins_with_what_they_induce_μB": {"Mn": 2.0}, "chief_couplings": [{"pair": "Mn–Mn", "distance_Å": 5.51, "neighbours": 6, "spins": "33% opposed", "J_meV": 5.21}, {"pair": "Mn–Mn", "distance_Å": 7.63, "neighbours": 2, "spins": "opposed", "J_meV": -3.2}, {"pair": "Mn–Mn", "distance_Å": 7.79, "neighbours": 8, "spins": "half opposed", "J_meV": -1.4}, {"pair": "Mn–Mn", "distance_Å": 7.94, "neighbours": 2, "spins": "opposed", "J_meV": -1.74}]}, "structure": {"cell": {"a": 7.626, "b": 7.935, "c": 5.511}, "sites": [["Cu", "2a", 0, 0, 0], ["Cu", "4c", 0.25, 0.25, 0.4804], ["Mn", "2a", 0, 0, 0.4924], ["Se", "4d", 0.2503, 0, 0.7342], ["S", "4e", 0, 0.2244, 0.2602]], "relaxed_in": "r²SCAN", "starting_structure": "a calculated one, made by putting other elements into a structure from the Materials Project or the Crystallography Open Database and relaxing it with the learned potential PET-OMat"}, "ground_state": {"method": "r²SCAN", "program": "dft", "energy_above_hull_meV_per_atom": 45, "magnetic_order": "antiferromagnetic"}, "notes_on_the_results": {"notes": ["They are fitted to E = −Σ J e·e over pairs of unit vectors, so a positive J favours parallel spins. There are 6 couplings, out to 9.4 Å, which take in those of longer bonds. Of the couplings, 1 is too small to tell from none, and taken as none. The fit misses the energies by 1.7 meV per spin, where those energies span 38 meV per spin. So large a misfit could hide weak couplings that matter, so the results are rough.", "All of one atom's couplings add up to: Mn +20.2 meV. In such a sum each counts as positive where it favours this order. In the model, parallel spins lie 5.0 meV per spin above this order, with the structure held.", "In the model this order is stable against every small turn, so no spiral, canting or other order lies lower.", "Couplings that oppose this order cancel 44% of those that favour it. The Monte Carlo's figure is sensitive to errors in that share.", "The remaining notes are on the crystal's structure and ground state.", "In its magnetic order, a distortion strains the crystal by up to 0.2%, which is averaged out in the structure that is given.", "Calculated moments can open a gap as narrow as this crystal's in one that is really a metal, as r²SCAN's do in TaSe₂, though a real gap may also be wider."]}, "run_times": {"this_property": ["r²SCAN single point, 12 runs (spin-polarised): from 20 s (16 atoms, 54 k-points) to 79 s (32 atoms, 36 k-points) on 16 vCPUs, summing to 7.7 min.", "r²SCAN single point, 6 runs (16 atoms, spin-polarised): from 42 s (54 k-points) to 70 s (4×4×4 k-mesh) on 4 vCPUs (AMD EPYC), summing to 5.6 min.", "UppASD, classical Heisenberg Monte Carlo temperature scan with the model's ground state and spin waves (2 spins and 18 couplings per cell, supercells of some thousands of spins): 23 s on 16 vCPUs (AMD EPYC).", "Together these used 2.5 vCPU-hours."]}}